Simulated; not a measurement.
{"formula": "PbZrO3", "space_group": "Pnma", "property": "point defect", "of": {"defect": "O vacancy", "site": ["O", "8d", 0.2177, 0.5379, 0.7173]}, "method": {"name": "r²SCAN supercell at one k-point, searched from several starting structures in PBEsol, corrected for its size, and set against HSE06's band edges", "program": "VASP 6.6.1, with our DFT code for the band edges and the permittivity, and pydefect 0.10.1 for the correction", "known_error": "Seven anion vacancies' levels were 0.6 eV from measured ones on average; formation energies were 0.5 eV off for Schottky and Frenkel pairs, nearly all in halides, and a like calculation of neutral oxygen vacancies was 0.8 eV off."}, "notes": ["The band edges are HSE06's, by our DFT code, 3.7 eV apart. Aligned by the mean electrostatic potential, HSE06's valence-band top lies 0.45 eV below r²SCAN's, and its conduction-band bottom 0.14 eV above r²SCAN's, whose gap is 3.11 eV with the supercell's settings. These values leave out spin–orbit coupling, which narrows the ground state's gap by 0.33 eV. Unless it is said below, a deep level stays put while those edges move, so its depth changes by that edge's shift.", "The remaining notes are on the crystal's structure and ground state.", "The gap in r²SCAN is typically 20 to 30% too narrow, by our tests.", "With spin–orbit coupling a gap in r²SCAN is usually too narrow, so it needn't be nearer the real one than the gap without."], "caution": "Some of these results are doubtful; see the notes after them.", "structure": {"cell": {"a": 5.853, "b": 8.255, "c": 5.847}, "sites": [["Pb", "4c", 0.0132, 0.25, 0.4924], ["Zr", "4a", 0, 0, 0], ["O", "4c", 0.4916, 0.25, 0.5703], ["O", "8d", 0.2177, 0.5379, 0.7173]], "relaxed_in": "r²SCAN", "starting_structure": "a calculated one from the Materials Project"}, "values": {"stable_charges": null, "transition_levels": null, "formation_energy_with_fermi_level_at_valence_band_top_eV": null, "formation_energy_with_fermi_level_in_mid_gap_eV": null}, "ground_state": {"method": "r²SCAN", "program": "our DFT code", "energy_above_hull_meV_per_atom": 46, "magnetic_order": "none"}, "notes_on_the_results": {"notes": ["By its imaginary polar vibration the perfect crystal would distort at 0 K, and these numbers are for the undistorted form.", "Charges from +2 to −2 were calculated, in a supercell of 80 atoms whose images lie 11.7 Å apart. There, at one mean-value k-point, away from Γ, VASP relaxed twelve defect structures with PBEsol, and then, with r²SCAN, the best at each charge that the defect held. A relaxation stops, often at its first step in the second functional, once it is predicted to gain under 4 meV more in the first or 8 meV in the second, and that gain is counted. One that runs out of steps may have up to 50 meV left. The size correction (after Kumagai and Oba) uses a static permittivity taken as over 200. In our DFT code's perturbation theory with r²SCAN a polar vibration is imaginary, at 45i cm⁻¹, so the crystal has no static permittivity of its own, and that vibration is taken as real and very soft. Of two sites it is on the one that is lowest at a charge of +2, by 0.56 eV in PBEsol. Its other charges were started only there, and on another site its levels may differ.", "The defect's levels aren't settled, since the perfect crystal itself gains by the distortion that the defect sets off.", "What follows is what came out all the same, and none of it is settled. Started from the distortion around one of the defect's states, the perfect supercell falls by 0.24 eV in PBEsol, and each state's energy may hold a gain of that kind. As the Fermi level rises through the gap, the defect's charge goes from +2 to 0, then −2. (+2/0) lies 2.75 eV above the valence-band top and 0.95 eV below the conduction-band bottom. It takes more than one electron at once, but there the charge +1 lies 0.08 eV higher, so near that a negative U isn't shown. (0/−2) lies 3.24 eV above the valence-band top and 0.46 eV below the conduction-band bottom. It takes more than one electron at once, but there the charge −1 lies 0.10 eV higher, so near that a negative U isn't shown.", "At a charge of +2, its 2 nearest Zr (at first 2.11 Å away) move about 0.15 Å outwards, and its nearest Pb (at first 2.53 Å away) moves by under 0.05 Å on average. At a charge of 0, its 2 nearest Zr (at first 2.11 Å away) move about 0.15 Å outwards, and its nearest Pb (at first 2.53 Å away) moves about 0.45 Å inwards. At a charge of −2, its 2 nearest Zr (at first 2.11 Å away) move about 0.15 Å outwards, and its nearest Pb (at first 2.53 Å away) moves about 0.7 Å inwards.", "Formation energy, not settled: 0.76 eV with the Fermi level in mid-gap (−2.94 eV at the valence-band top and 1.65 eV at the conduction-band bottom), under the conditions of growth that favour the defect most, with a chemical potential, counted from the element at 0 K, of −2.50 eV for O, in equilibrium with elemental Pb and solid PbO from the Materials Project. Under the conditions that favour it least, it costs 1.40 eV more. Where the energy is below zero, the defect would form until it had moved the Fermi level. These energies put the crystal 46 meV per atom above its competing phases of other formulas, so it is taken as level with them, which narrows the chemical potentials' range or fixes them.", "At a charge of 0 the defect can capture a hole from the valence-band top, which frees 2.67 eV. Its luminescence isn't settled, since its levels aren't, so these numbers are only for information. The atoms then move, by 8.2 amu^½ Å in mass-weighted distance, and give 0.81 eV to phonons, so the emission peaks at 1.86 eV. Of that relaxation, 0.31 eV is the correction for the cell's size, mostly for the ions' polarisation beyond it. The motion and its forces are only those within the cell. By the forces that set off that motion, the phonons' mean energy is 38 meV, and so the Huang–Rhys factor is 21. That makes the band 0.41 eV wide at half its height in the cold, and 0.52 eV at 300 K. The two states' parabolas cross 1.1 eV up, which is the classical barrier to capture without light. Any error in HSE06's gap passes into these energies. This capture is at the level (+1/0), 2.67 eV above the valence-band top and 1.02 eV below the conduction-band bottom. That isn't among the levels above, since the state at a charge of +1 misses being stable by 0.08 eV where it comes nearest. In that state, with one unpaired electron and 33% of the atoms' spin on two Pb and one Zr, its 2 nearest Zr (at first 2.11 Å away) move about 0.15 Å outwards, and its nearest Pb (at first 2.53 Å away) moves about 0.2 Å inwards.", "The remaining notes are on the crystal's structure and ground state.", "Another structure of this formula, a measured one (COD 2003071) in space group Pbam, lies 12 meV per atom below the crystal."]}, "run_times": {"this_property": ["Our DFT code, r²SCAN single point (20 atoms, 36 k-points): 8 s on 4 vCPUs (AMD EPYC).", "Our DFT code, HSE06 single point with band energies (20 atoms, 24 k-points, bands at 2 k-points): 72 s on 16 vCPUs (AMD EPYC).", "Our DFT code, r²SCAN single point with band energies (20 atoms, 64 k-points, bands at 4 k-points): 19 s on 4 vCPUs (AMD EPYC).", "Our DFT code, r²SCAN DFPT Γ-point phonons, permittivity and Born charges with their ground state (20 atoms, 36 k-points, further k-points of its own for the field's response): 58 s on 16 vCPUs (AMD EPYC).", "pydefect, finite-size charge corrections, 16 runs: 2 to 3 s each on 4 vCPUs, summing to 33 s.", "Its runs, timed or not, include those on the perfect crystal, and any on an element, but not those behind its hull of competing phases."]}}